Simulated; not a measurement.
{"series": "Rh(Me-amd)(CO)2* → Rh(CO)2* + Me-amd* (Me-amd is N,N'-dimethylacetamidinate, C4H9N2), on the clean faces of conductors", "what_changes": "the face", "about": "These values are gathered from the members' own records, and the series may have further members that aren't given here. A pair of members is compared in the methods that have both. The methods disagree on it if two put it in opposite orders, each by more than any stated margin, and it's otherwise too close to tell if one is within that margin. Signs are counted likewise. A percentage is null where the mean size is within the margin. Agreement between methods doesn't show that they're right.", "quantities": [{"quantity": "the reaction's energy, in eV", "methods_and_checks": ["Plane-wave PAW DFT. rev-vdW-DF2 made the structures and vibrations, from starts that learned potentials proposed, and r²SCAN+rVV10, optB88-vdW and RPBE are single points on those structures. optB88-vdW is close kin to rev-vdW-DF2, so their agreement shows little, and RPBE has no dispersion, so it binds large fragments too weakly. A star marks what is adsorbed. Each fragment is alone in its cell on a clean face, where a film that grows is crowded and rough. Energies are electronic, with no zero-point energy unless they say so. Against 9 binding energies of H, O and small molecules on Ru, Rh and Ir, derived from measurements, the mean absolute error was 0.33 eV (29% of the mean size) in rev-vdW-DF2, 0.49 (43%) in r²SCAN+rVV10, 0.33 (29%) in optB88-vdW and 0.29 (25%) in RPBE. In rev-vdW-DF2, all of them were too strong. RPBE's error is mostly that of NH₃ and two alkanes, which it binds too weakly or not at all. In rev-vdW-DF2, 7 differences between them of over 0.2 eV (0.61 on average) were 25% off, and 100% had the right sign. So rev-vdW-DF2 missed our pass mark (0.2 eV and 25%, with differences under 50% off and 85% right in sign). Trends between faces are barely tested. No measured case had a halogen, a precursor or a large ligand, or was on Mo or a compound. In all 26 whole reactions that were checked against tabulated enthalpies (of metal halides, carbonyls and RuO₄), all four methods put the way from the gaseous precursor to the film too far uphill, by a mean 1.6 to 1.9 eV a molecule (47% to 57% of the mean size). Their spread doesn't show this error, and how it's shared among the steps is unknown."], "members": [{"member": "MnP-type RhSi(011)", "rev-vdW-DF2": -0.69, "r²SCAN+rVV10": -0.72, "optB88-vdW": -0.73, "RPBE": -0.99}, {"member": "Rh(111)", "note": "Rh(Me-amd)(CO)2* has a ligand that touches its Rh only by another atom than the usual C, which is 2.60 Å away. Rh(CO)2* has a ligand that touches its Rh only by another atom than the usual C, which is 2.59 Å away.", "r²SCAN+rVV10": -0.12, "optB88-vdW": -0.09, "RPBE": -0.31}, {"member": "RhAl(110)", "rev-vdW-DF2": -0.73, "r²SCAN+rVV10": -0.75, "optB88-vdW": -0.72, "RPBE": -0.83}]}, {"quantity": "the barrier, as the rise from the reactants to the highest of them, the top and the products, in eV", "methods_and_checks": ["Plane-wave PAW DFT. rev-vdW-DF2 made the structures and vibrations, from starts that learned potentials proposed, and r²SCAN+rVV10, optB88-vdW and RPBE are single points on those structures. optB88-vdW is close kin to rev-vdW-DF2, so their agreement shows little, and RPBE has no dispersion, so it binds large fragments too weakly. A star marks what is adsorbed. Each fragment is alone in its cell on a clean face, where a film that grows is crowded and rough. Energies are electronic, with no zero-point energy unless they say so. Against 15 barriers of small molecules on Ru, Rh, Ir and NiAl, derived from measurements (three are those of functionals that match molecular beams, one of them RPBE), the mean absolute error was 0.41 eV (46% of the mean size) in rev-vdW-DF2, 0.50 (55%) in r²SCAN+rVV10, 0.35 (39%) in optB88-vdW and 0.16 (18%) in RPBE. On average rev-vdW-DF2 put the 7 from the gas 0.56 eV (77%) too low, the 5 splittings on the surface 0.29 eV (31%) too low and the 3 recombinations 0.28 eV (22%) too high. In rev-vdW-DF2, 29 differences between them of over 0.2 eV (0.87 on average) were 58% off, and 86% had the right sign. So rev-vdW-DF2 missed our pass mark (0.2 eV and 25%, with differences under 50% off and 85% right in sign). RPBE met it. Trends between faces are barely tested. No measured case had a halogen, a precursor or a large ligand, or was on Mo or a silicide. In all 26 whole reactions that were checked against tabulated enthalpies (of metal halides, carbonyls and RuO₄), all four methods put the way from the gaseous precursor to the film too far uphill, by a mean 1.6 to 1.9 eV a molecule (47% to 57% of the mean size). Their spread doesn't show this error, and how it's shared among the steps is unknown."], "members": [{"member": "MnP-type RhSi(011)", "note": "On the lowest proposed path DFT found no saddle, and its start relaxed straight to the products. The minimum just after the top lies 0.20 eV below the products apart, so the way back from there is that much higher.", "rev-vdW-DF2": 0.0, "r²SCAN+rVV10": 0.0, "optB88-vdW": 0.0}, {"member": "Rh(111)", "note": "Rh(Me-amd)(CO)2* has a ligand that touches its Rh only by another atom than the usual C, which is 2.60 Å away. Rh(CO)2* has a ligand that touches its Rh only by another atom than the usual C, which is 2.59 Å away.", "r²SCAN+rVV10": 0.3, "optB88-vdW": 0.26, "RPBE": 0.38}, {"member": "RhAl(110)", "rev-vdW-DF2": 0.07, "r²SCAN+rVV10": 0.09, "optB88-vdW": 0.04, "RPBE": 0.02}]}]}